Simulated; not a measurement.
{"formula": "Sc4CoRu", "space_group": "P4/mmm", "property": "magnetic moments under pressure", "method": {"name": "r²SCAN, from cells of slightly less and more volume with the shape and atoms relaxed, at 0 K", "program": "dft", "known_error": "In our tests of r²SCAN on three strongly magnetic metals, the net moment's fall with pressure was within 12% of the measured one in two of them, but three times too small in YFe₂, and in 29 crystals whose d ln m/d ln V was 1 or more, another meta-GGA found no magnetic order in half, and typically differed by a factor of two in the rest."}, "notes": ["The remaining notes are on the crystal's structure and ground state.", "r²SCAN can give a metal moments that are too large, or that the real one lacks, and can choose the wrong order."], "structure": {"cell": {"a": 3.21, "c": 11.395}, "sites": [["Sc", "2g", 0, 0, 0.3664], ["Sc", "2h", 0.5, 0.5, 0.1319], ["Co", "1a", 0, 0, 0], ["Ru", "1d", 0.5, 0.5, 0.5]], "relaxed_in": "r²SCAN", "starting_structure": "a calculated one from the Alexandria database"}, "values": {"log_moment_slope_with_log_volume": 0.84, "hydrostatic_bulk_modulus_GPa": 78.7}, "ground_state": {"method": "r²SCAN", "program": "dft", "energy_above_hull_meV_per_atom": 0, "magnetic_order": "ferromagnetic"}, "notes_on_the_results": {"notes": ["With 2% less and more volume (steps of 0.02 in ln V), and the shape and atoms relaxed, in the same magnetic order, the pressure changes by +1.65 and −1.50 GPa, which is a bulk modulus of 78.7 GPa. Each 1% of volume changes a by 0.24% and c by 0.53%.", "The integral of the spin density's size, which is 0.41 μB per atom, changes by −1.63% when squeezed and by +1.73% when stretched, so d ln m/d ln V is 0.84. The net moment changes by +0.006 and −0.005 μB per formula unit."]}, "run_times": {"this_property": ["r²SCAN relaxation in a fixed cell, 5 runs (6 atoms, 726 k-points, spin-polarised): from 13 s to 26 s (both of those: 3 steps) on 16 vCPUs (Intel Xeon), summing to 92 s."]}}